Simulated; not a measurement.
{"formula": "ScFe4Al", "space_group": "F-43m", "property": "Bader charges", "method": {"name": "r²SCAN, with Bader's analysis of the density", "program": "our DFT code", "known_error": "In our tests on over 100 crystals, our DFT code's and VASP's mean charges of an element differed by 0.01 e in the median, and by about 0.3 e at most, in perchlorates, where our DFT code's match a calculation with all the electrons."}, "notes": ["A Bader charge is not an oxidation state: in a salt it's usually smaller, and in an alloy it also counts how the atoms share the space.", "Our own script averages the atoms' charges, and gives any maximum of the density on a bond between two like atoms of a non-metal or metalloid to those atoms.", "Electrons between the atoms, as in an electride, count as an atom's unless the density has a maximum there.", "The remaining notes are on the crystal's structure and ground state.", "r²SCAN puts the magnetic metals Cr, Fe and Co too low in energy beside many of their compounds, so one that has been made can seem unstable, most of all where that element is among its competing phases.", "r²SCAN can give a metal moments that are too large, or that the real one lacks, and can choose the wrong order."], "values": {"mean_charges_e": {"Sc": 1.49, "Fe": -0.53, "Al": 0.64}, "mean_basin_volumes_Å3": {"Sc": 10.4, "Fe": 14.7, "Al": 13.1}}, "structure": {"cell": {"a": 6.909}, "sites": [["Sc", "4a", 0, 0, 0], ["Fe", "16e", 0.6251, 0.6251, 0.6251], ["Al", "4c", 0.25, 0.25, 0.25]], "relaxed_in": "r²SCAN", "starting_structure": "a calculated one from the Alexandria database"}, "ground_state": {"method": "r²SCAN", "program": "our DFT code", "energy_above_hull_meV_per_atom": 68, "magnetic_order": "ferromagnetic"}, "run_times": {"this_property": ["Our DFT code, r²SCAN single point with Bader charges (6 atoms, 10×10×10 k-mesh, spin-polarised): 40 s on 4 vCPUs (AMD EPYC)."]}}